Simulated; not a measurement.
{"formula": "Mg2Mo3O8", "space_group": "P6_3mc", "property": "point defect", "of": {"defect": "Al on Mg's site", "site": ["Mg", "2b", "1/3", "2/3", 0]}, "method": {"name": "HSE06 supercell at one k-point, with the atoms held where r²SCAN left them after a search in PBEsol, and corrected for its size", "program": "VASP 6.6.1, with our DFT code for the band gap and the permittivities, and pydefect 0.10.1 for the correction", "known_error": "Twenty donors' levels were 0.13 eV from measured ones on average, but the eight deeper than 0.1 eV were 0.3 off and the worst 1.2."}, "notes": ["Charges from +1 to −1 were calculated, in a supercell of 78 atoms whose images lie 9.9 Å apart. There, at one mean-value k-point, away from Γ, VASP relaxed nine defect structures with PBEsol, and then, with r²SCAN, the best at each charge that the defect held. A relaxation stops, often at its first step in the second functional, once it is predicted to gain under 4 meV more in the first or 8 meV in the second, and that gain is counted. One that runs out of steps may have up to 50 meV left. The size correction (after Kumagai and Oba) uses a static permittivity of 6.8 to 13.8 by axis. Of two sites it is on the one that is lowest at a charge of +1, by 0.17 eV in PBEsol. Its other charges were started only there, and on another site its levels may differ.", "Only the nearest neighbours are listed, so longer bonds may be left out.", "In such a compound of Mo, HSE06's gap may be too wide as well as too narrow, and the levels' depths err with it.", "The remaining notes are on the crystal's structure and ground state.", "The gap in r²SCAN is typically 20 to 30% too narrow, by our tests."], "caution": "Some of these results are doubtful; see the notes after them.", "values": {"host_band_gap_eV": 2.98, "stable_charges": [1, 0], "transition_levels": [{"charges": "+1/0", "above_valence_band_eV": 2.56, "below_conduction_band_eV": 0.42}]}, "structure": {"cell": {"a": 5.754, "c": 9.923}, "sites": [["Mg", "2b", "1/3", "2/3", 0], ["Mg", "2b", "1/3", "2/3", 0.4355], ["Mo", "6c", 0.1455, 0.8545, 0.6968], ["O", "2a", 0, 0, 0.0543], ["O", "2b", "1/3", "2/3", 0.8024], ["O", "6c", 0.1674, 0.8326, 0.3138], ["O", "6c", 0.4875, 0.5125, 0.5806]], "relaxed_in": "r²SCAN", "starting_structure": "a measured one from the Crystallography Open Database"}, "ground_state": {"method": "r²SCAN", "program": "our DFT code", "energy_above_hull_meV_per_atom": 0, "magnetic_order": "none"}, "notes_on_the_results": {"notes": ["VASP then ran HSE06 on two of the defect's structures and on the perfect cell, with the atoms held. Those are the states that were stable in r²SCAN or might become so, and the hybrid hasn't tested any other charge. The valence-band top is the perfect cell's highest level, moved by r²SCAN's step from its k-point to the true top, and the gap of 3.0 eV is HSE06's by our DFT code.", "As the Fermi level rises through the gap, the defect's charge goes from +1 to 0. (+1/0) lies 2.56 eV above the valence-band top and 0.42 eV below the conduction-band bottom. No negative state was found to be stable in the gap.", "Counting from the valence-band top, the study from r²SCAN's energies, in the same gap, has (+1/0) not settled.", "At a charge of +1, it has 4 O at 1.81 Å, where Mg had 4 O at 1.96 Å. At a charge of 0, with one unpaired electron and 65% of the atoms' spin on one Mo, it has 4 O at 1.79 to 1.82 Å, where Mg had 4 O at 1.96 Å.", "At a charge of 0, HSE06 leaves a force of 1.3 eV/Å, net of any in the perfect cell, on an atom, so that state might gain up to some tenths of an eV by relaxing. At a charge of 0 the structure wasn't relaxed in the hybrid, and may spread the electron too far in so polar a crystal, so its level may be deeper.", "At a charge of −1 the extra electrons spread widely from each of the search's usual starting structures that settled in PBEsol, whose conduction band lies too low. So four distorted starting structures were relaxed again at a k-point where that band lies 0.07 eV higher. None gave a settled structure with those electrons localised in the gap. A DX centre isn't ruled out."]}, "run_times": {"this_property": ["Our DFT code, r²SCAN single point (26 atoms, 48 k-points): 14 s on 4 vCPUs (Intel Xeon).", "Our DFT code, HSE06 single point with band energies (26 atoms, 48 k-points, bands at 1 k-point): 59 s on 16 vCPUs (AMD EPYC).", "Our DFT code, r²SCAN single point with band energies (26 atoms, 75 k-points, bands at 4 k-points): 21 s on 4 vCPUs (Intel Xeon).", "Our DFT code, r²SCAN DFPT Γ-point phonons, permittivity and Born charges with their ground state (26 atoms, 75 k-points, further k-points of its own for the field's response): 3.0 min on 16 vCPUs (Intel Xeon).", "pydefect, finite-size charge corrections, 16 runs: 2 to 5 s each on 4 vCPUs, summing to 47 s.", "Its runs, timed or not, include those on the perfect crystal, and the semilocal search for the defect's structures."]}}